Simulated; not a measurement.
{"formula": "SrLa5Mg6", "space_group": "Immm", "property": "relaxed structure and formation energy", "method": {"name": "r²SCAN", "program": "dft", "known_error": "On alloys and other crystals with few anions or none in our tests, it missed measured formation enthalpies by 0.05 eV per atom and volumes by 1.5% on average. Its competing phases and elements may have used any of our builds. Put on one zero, their energies agreed within 0.13 meV per atom in nine of ten, but about one magnetic run in fifty ended in another state."}, "notes": ["A learned potential took the relaxation's first steps, and DFT finished it. No distortion of lower symmetry was looked for, except any that an order of spins or orbitals brings, so the crystal may be unstable against one.", "The hull is built from a list of measured and predicted phases of these elements, in the same method. Most of those were relaxed by a learned potential and then loosely by DFT, which in a few left the potential's cell as it was.", "The states at the Fermi level are averaged over about 0.1 eV.", "A label such as La1 counts that element's sites, in the structure's order.", "The formation energy is relative to fcc Sr (ferromagnetic in r²SCAN, unlike the real metal; the moments lower that metal by about 8 meV per Sr atom), double hcp La and hcp Mg.", "Our list of phases has no other structure of this formula, so none was compared."], "caution": "Some of these results are doubtful; see the notes after them.", "values": {"formation_energy_eV_per_atom": -0.1, "energy_above_hull_meV_per_atom": 21, "cohesive_energy_eV_per_atom": 2.74, "band_gap_eV": 0.0, "states_at_fermi_level_per_eV_per_atom": 0.94, "unenhanced_sommerfeld_coefficient_mJ_per_K2_per_mol_of_atoms": 2.21, "density_g_per_cm3": 3.97, "volume_Å3_per_atom": 32.31, "magnetic_order": "ferromagnetic", "kind_of_order_is_decided_in_this_method": false, "dimensions_of_bonding": 3, "is_polar": false, "nearest_neighbours_Å": {"La–Mg": 3.41, "Sr–Mg": 3.53}, "neighbours": {"Sr": "8 Mg (4 at 3.53 and 4 at 3.54 Å) and 6 La (4 at 3.99 and 2 at 4.01 Å)", "La1": "8 Mg (4 at 3.41 and 4 at 3.48 Å), 2 Sr at 4.01 Å and 4 La at 4.05 Å", "La2": "8 Mg (2 at 3.43 and 6 at 3.45 Å) and 6 La (2 at 4.00, 2 at 4.01 and 2 at 4.05 Å)", "La3": "8 Mg (2 at 3.44, 4 at 3.50 and 2 at 3.51 Å), 2 Sr at 3.99 Å and 4 La (2 at 4.00 and 2 at 4.01 Å)", "Mg1": "6 La (2 at 3.41, 2 at 3.45 and 2 at 3.51 Å) and 2 Sr at 3.54 Å", "Mg2": "7 La at 3.43 to 3.50 Å and 1 Sr at 3.53 Å"}, "shortest_distances_of_other_pairs_Å": {"Mg–Mg": 3.79}, "lowest_mixture_of_other_formulas": [{"formula": "LaMg", "space_group": "Pm-3m", "share_of_atoms": 0.667, "formation_energy_eV_per_atom": -0.125, "structure_is_from": "the Materials Project"}, {"formula": "LaMg2", "space_group": "Fd-3m", "share_of_atoms": 0.25, "formation_energy_eV_per_atom": -0.15, "structure_is_from": "the Materials Project"}, {"formula": "Sr", "share_of_atoms": 0.083}], "energy_above_that_mixture_meV_per_atom": 21}, "structure": {"cell": {"a": 5.68, "b": 8.024, "c": 17.011}, "sites": [["Sr", "2a", 0, 0, 0], ["La", "2d", 0.5, 0, 0.5], ["La", "4i", 0, 0, 0.3303], ["La", "4j", 0.5, 0, 0.1649], ["Mg", "4h", 0, 0.236, 0.5], ["Mg", "8l", 0, 0.2558, 0.1688]], "relaxed_in": "r²SCAN", "before_relaxation": {"source": "a calculated one from the Alexandria database", "space_group": "Immm", "cell": {"a": 5.645, "b": 8, "c": 16.939}, "sites": [["Sr", "2a", 0, 0, 0], ["La", "2d", 0.5, 0, 0.5], ["La", "4i", 0, 0, 0.3307], ["La", "4j", 0.5, 0, 0.1651], ["Mg", "4h", 0, 0.2364, 0.5], ["Mg", "8l", 0, 0.2556, 0.1687]]}}, "notes_on_the_results": {"notes": ["The relaxed crystal is itself among the listed phases, one from Alexandria.", "The magnetic order is undecided, since the lowest states are too close to rank with confidence. DFT often gives a metal weak moments that the real one lacks, so this one's may not be real."]}, "run_times": {"relaxation_and_ground_state": ["The learned potential PET-MAD, first guess at the structure, which DFT may not use (12 atoms): 11 s on 4 vCPUs (AMD EPYC).", "r²SCAN single point, 9 runs (12 atoms): from 13 s (72 k-points, light settings) to 59 s (72 k-points, spin-polarised, light settings) on 4 vCPUs (AMD EPYC), summing to 5.8 min.", "r²SCAN single point, 2 runs (12 atoms, 240 k-points): 11 s and 35 s (spin-polarised) on 16 vCPUs (AMD EPYC).", "r²SCAN relaxation (12 atoms, 120 k-points, spin-polarised, 4 steps): 38 s on 16 vCPUs (AMD EPYC).", "r²SCAN single point with band energies (12 atoms, 240 k-points, bands at 116 k-points, spin-polarised): 65 s on 16 vCPUs (AMD EPYC).", "Together these used 64 vCPU-minutes."]}}